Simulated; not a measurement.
{"formula": "NiO", "space_group": "Fm-3m", "property": "the electronic and static permittivities, Born charges and optical vibrations at Γ", "method": {"name": "the dielectric response, starting from the crystal as relaxed in HSE06+D3", "program": "our DFT code", "run_in": "HSE06+D3", "as_run": ["Our DFT code calculated the response to a field and the vibrations at Γ by perturbation theory in HSE06+D3, for the relaxed crystal, in its magnetic order and averaged over that order's domains."], "by_quantity": ["birefringence: HSE06+D3, of the electrons alone, at long wavelengths; in size", "refractive index: HSE06+D3, of the electrons alone, at long wavelengths"], "in_general": "Perturbation theory gives the electronic permittivity and, except in most magnets, the Born charges. Where it can't take the ground state's functional, another stands in. Harmonic vibrations give the ions' part. Against measurements, r²SCAN's electronic permittivity was typically 5% off (HSE06's 2%), at worst 31% high or 66% low, and the top frequency 3%. Across 120 crystals, r²SCAN's static permittivity was typically 4% off below 20, and 21% above. Our DFT code gives the electrons' response and force constants. A repeat uses VASP. Our own scripts take slopes where runs give only forces or Berry phases, impose symmetry and sum rules, find the modes, and apply Gonze and Lee's formulas."}, "caution": "Some of these results are doubtful; see the notes after them.", "structure": {"cell": {"a": 4.154}, "sites": [["Ni", "4a", 0, 0, 0], ["O", "4b", 0.5, 0.5, 0.5]], "relaxed_in": "HSE06+D3", "starting_structure": "a measured one from the Crystallography Open Database"}, "values": {"electronic_permittivity": 5.12, "static_permittivity": 11.8, "refractive_index": 2.263, "birefringence": 0, "lowest_optical_vibration_at_Γ_in_cm⁻¹": 396, "highest_vibration_at_Γ_without_the_longitudinal_shift_in_cm⁻¹": 396, "highest_vibration_at_Γ_with_the_longitudinal_shift_in_cm⁻¹": 600}, "notes_on_the_results": {"notes": ["Our DFT code calculated the response to a field and the vibrations at Γ by perturbation theory in HSE06+D3, for the relaxed crystal, in its magnetic order and averaged over that order's domains.", "Electronic permittivity ε∞, with the ions held: 5.12. Well below the gap and above the vibrations, the mean gives a refractive index of 2.263.", "Born charges in e, as means over directions: Ni +2.18, O −2.18.", "Static permittivity, with the ions free and the cell held: 11.8. The ions' part comes from the vibration at 396 cm⁻¹, whose kinetic energy is 79% O and 21% Ni.", "Optical vibrations at Γ, without the longitudinal shift, in cm⁻¹: 396* (×3). Those marked * are infrared-active. With the field that a long polar wave brings, the highest frequency in any direction is 600 cm⁻¹."], "on_the_method": {"caveats": ["D3's coefficients change steeply with this crystal's size, which may have given it a false cell, energy, modulus or magnetic order."]}}, "run_times": {"this_calculation": ["Our DFT code, HSE06+D3 DFPT Γ-point phonons with their ground state (4 atoms, 500 k-points, spin-polarised): 4.1 min on 16 vCPUs (Intel Xeon).", "Our DFT code, HSE06 single point (4 atoms, 108 k-points, spin-polarised): 9 s on 16 vCPUs (Intel Xeon).", "Our DFT code, HSE06 DFPT permittivity and Born charges with their ground state (4 atoms, 108 k-points, 144-point k-mesh for the field's response in a reduced basis, 48-point k-mesh for the exact exchange in that response, spin-polarised): 2.1 min on 16 vCPUs (Intel Xeon).", "Together these used 1.7 vCPU-hours."]}}